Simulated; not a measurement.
{"formula": "YNiPt", "space_group": "Imma", "property": "optical response and colour of a metal", "method": {"name": "r²SCAN", "program": "dft", "known_error": "In our tests on 21 metals, its reflectance near 633 nm missed the measured one by 4 percentage points in the median, but by 19 to 28 in copper, TiN and AuAl₂, and in an earlier test by 38 in VN."}, "notes": ["The spectrum is that of independent particles, without local fields or spin–orbit coupling. The free electrons' damping isn't calculated, but taken as 0.1 eV. The transitions between bands are smeared by 0.1 eV, and their lifetimes, which would smooth peaks and dips, are left out.", "A reflectance is a flat surface's at normal incidence, and the colour is that of its mirror reflection in daylight. They and ε are means over polarisations. The film is free-standing and has that mean ε, and the sunlight is AM1.5G. The sphere is far smaller than the wavelength, and a value for a range is a mean over photon energy.", "The lowest plasmon is taken as the first energy at which ε₁ rises through zero with an ε₂ under 2, or under 5 if that zero is sharp. The strongest peak of energy loss can lie far higher. Over 8 eV ε₁ often grazes zero, so the plasmon can be many eV wide, and another zero could have counted. Its energy hasn't been tested against measurement."], "values": {"unscreened_plasma_energy_of_free_electrons_eV": 3.26, "least_unscreened_plasma_energy_over_polarisations_eV": 3.2, "polarisation_of_plasmon_and_onset": "none, as they are those of the mean ε", "lowest_plasmon_eV": 11.63, "interband_onset_eV": null, "reflectance_percent": {"450 nm": 56, "550 nm": 64, "633 nm": 61, "650 nm": 60}, "permittivity_at_633_nm": {"ε1": -1.3, "ε2": 30}, "interband_ε2": {"0.5 eV": 66, "0.75 eV": 74, "1 eV": 46, "1.25 eV": 28, "1.5 eV": 26, "2 eV": 29, "3 eV": 13, "5 eV": 7.0}, "plasmonic_quality_−ε1/ε2_at_633_nm": 0.04, "colour_CIELAB": {"L*": 83, "a*": -3, "b*": 5, "C*": 6}, "sunlight_absorbed_by_an_opaque_piece_percent": 38, "daylight_through_a_10_nm_film_percent": 17, "width_of_hyperbolic_range_eV": 0.0, "absorption_of_a_small_sphere_in_water_um2_per_um3": {"400 to 700 nm": 14, "700 to 1350 nm": 4.6}, "mean_interband_ε2_from_800_to_2500_nm": 47}, "structure": {"cell": {"a": 5.102, "b": 5.435, "c": 7.293}, "sites": [["Y", "4e", 0, 0.25, 0.6197], ["Ni", "4c", 0.25, 0.25, 0.25], ["Pt", "4a", 0, 0, 0]], "relaxed_in": "r²SCAN", "starting_structure": "a calculated one from the Alexandria database"}, "ground_state": {"method": "r²SCAN", "program": "dft", "energy_above_hull_meV_per_atom": 54, "magnetic_order": "none"}, "notes_on_the_results": {"notes": ["The free electrons' plasma energy is 3.26 eV (3.3 along a, 3.2 along b and 3.3 along c). The mean ε₁ first rises through zero at 0.42 eV, but with an ε₂ of 83 that is too damped to count as a plasmon. The lowest zero that is sharp, or has little loss, is the plasmon at 11.63 eV.", "The mean ε₂ of the transitions between bands is already over 1 at 0.3 eV, the lowest energy that is looked at, so no onset is given. A clear window, in which it stays under 1 just above the plasmon, is looked for only where the plasmon lies under 5 eV.", "At 633 nm, by axis, ε is −3.3 + 29i along a, 6.8 + 28i along b and −7.5 + 33i along c. Depending on the polarisation, it reflects 61% along a, 56% along b and 66% along c, a contrast of 10 points.", "The absorption of a small sphere of it in water has no strong, clear peak between 0.5 and 5 eV, but rises to 61 μm² per μm³ by 5 eV. The sphere's plasmon needs ε₁ near −3.5 and a small ε₂.", "From 4.01 eV to 5.41 eV, ε₁ is negative for one polarisation and positive for another, and that is the widest of several such stretches. But to count as hyperbolic it has to be larger in size than ε₂ in both, and no such range is 0.05 eV wide. Within that stretch it comes nearest at 4.32 eV, where ε is 1.9 + 7.3i along a, −2.8 + 6.6i along b and −3.5 + 5.6i along c."]}, "run_times": {"this_property": ["r²SCAN single point with independent-particle optics (6 atoms, 576 k-points, 288-point k-mesh for the optics, 109 bands, k·p interpolation between the k-points): 69 s on 4 vCPUs (AMD EPYC)."]}}